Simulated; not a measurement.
{"formula": "Mn2P5O16", "space_group": "P2/c", "property": "band gap and magnetic moments under pressure", "method": {"name": "r²SCAN+U (U = 1.7 eV on Mn), from cells of slightly less and more volume with the shape and atoms relaxed, at 0 K", "program": "dft", "known_error": "In our tests of r²SCAN on nine mostly stiff crystals without moments, the gap's dE/d ln V was on average 1.0 eV from the measured one and its dE/dP 7 meV per GPa, though a soft crystal's error per GPa can be many times that, and those tests say nothing of a magnet's slopes."}, "notes": ["The remaining notes are on the crystal's structure and ground state.", "In our tests on oxides, the gap in r²SCAN with a U missed measured ones by 0.5 eV on average, and was about as often too wide as too narrow.", "r²SCAN+U can choose the wrong magnetic order, or give one to a crystal that really has none."], "caution": "Some of these results are doubtful; see the notes after them.", "structure": {"cell": {"a": 4.918, "b": 6.61, "c": 18.838, "beta": 90.14}, "sites": [["Mn", "4g", 0.2508, 0.1768, 0.4068], ["P", "2e", 0, 0.2518, 0.25], ["P", "4g", 0.2399, 0.1272, 0.5762], ["P", "4g", 0.2628, 0.4561, 0.1312], ["O", "4g", 0.0538, 0.0558, 0.9298], ["O", "4g", 0.0662, 0.3514, 0.0828], ["O", "4g", 0.1467, 0.131, 0.3048], ["O", "4g", 0.2052, 0.4039, 0.2124], ["O", "4g", 0.2191, 0.3099, 0.6334], ["O", "4g", 0.3478, 0.2168, 0.5084], ["O", "4g", 0.4242, 0.0247, 0.1126], ["O", "4g", 0.44, 0.4193, 0.3827]], "relaxed_in": "r²SCAN+U (U = 1.7 eV on Mn)", "starting_structure": "a calculated one from the Materials Project"}, "values": {"gap_slope_with_pressure_meV_per_GPa": 9.5, "gap_slope_with_log_volume_eV": -0.46, "least_direct_gap_slope_with_log_volume_eV": -0.46, "log_moment_slope_with_log_volume": 0.17, "hydrostatic_bulk_modulus_GPa": 49.0}, "ground_state": {"method": "r²SCAN+U", "program": "dft", "energy_above_hull_meV_per_atom": 14, "band_gap_eV": 0.18, "magnetic_order": "ferromagnetic", "kind_of_order_is_decided_in_this_method": false}, "notes_on_the_results": {"notes": ["With 1% less and more volume (steps of 0.01 in ln V), and the shape and atoms relaxed, in the same magnetic order, the pressure changes by +0.49 and −0.49 GPa, which is a bulk modulus of 49.0 GPa. Each 1% of volume changes a by 0.32%, b by 0.32% and c by 0.37%, and the angles too.", "The r²SCAN+U gap changes by +5 meV when squeezed and by −5 meV when stretched, so dE/d ln V is −0.46 eV and dE/dP is 9.5 meV per GPa.", "The gap stays direct, so the least direct gap has nearly the same slope.", "The integral of the spin density's size, which is 0.34 μB per atom, changes by −0.16% when squeezed and by +0.17% when stretched, so d ln m/d ln V is 0.17. The net moment doesn't change.", "A slope of under 1 eV in the volume is within the method's error, so even its sign is unsure.", "The remaining notes are on the crystal's structure and ground state.", "The magnetic order is undecided, since the lowest states are too close to rank with confidence.", "The gap depends on the order: in r²SCAN+U and on the same k-points, another state, with opposed spins and no net moment, has a gap that is 0.05 eV wider."]}, "run_times": {"this_property": ["r²SCAN+U relaxation in a fixed cell, 9 runs (46 atoms, 60 k-points, spin-polarised): from 52 s (4 steps) to 2.6 min (6 steps) on 16 vCPUs (AMD EPYC), summing to 15 min.", "r²SCAN+U single point with band energies, 3 runs (46 atoms, 60 k-points, spin-polarised): from 73 s (bands at 65 k-points) to 1.8 min (bands at 64 k-points) on 16 vCPUs (AMD EPYC), summing to 4.3 min.", "Together these used 5.1 vCPU-hours."]}}